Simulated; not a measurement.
{"formula": "BaZrGeO5", "space_group": "C2/c", "property": "phonon spectrum", "method": {"name": "harmonic phonons by finite displacements in r²SCAN", "program": "Our DFT code for the forces and phonopy 4.13 for the interpolation, with our own scripts for the force constants and sums", "known_error": "In our tests of r²SCAN, 11 of 136 crystals with a measured structure had an imaginary mode, and in 7 crystals whose lowest mode was at 20i to 73i cm⁻¹, VASP's lay within 9 cm⁻¹ of it."}, "notes": ["The LO–TO splitting is from Born charges and ε∞ found by perturbation theory in our DFT code with r²SCAN.", "The zone's boundary is listed only where a wave doubles the cell.", "A negative frequency is an imaginary one.", "Wavevectors q are in the reciprocal axes of the conventional cell. After ≡ comes the shortest equivalent one.", "The remaining notes are on the crystal's structure and ground state.", "The gap in r²SCAN is typically 20 to 30% too narrow, by our tests."], "caution": "Some of these results are doubtful; see the notes after them.", "structure": {"cell": {"a": 7.156, "b": 9.597, "c": 7.636, "beta": 113.46}, "sites": [["Ba", "4e", 0, 0.332, 0.25], ["Zr", "4a", 0, 0, 0], ["Ge", "4e", 0, 0.687, 0.25], ["O", "4e", 0, 0.0661, 0.25], ["O", "8f", 0.0914, 0.207, 0.6117], ["O", "8f", 0.1903, 0.425, 0.9054]], "relaxed_in": "r²SCAN", "starting_structure": "a calculated one from the Alexandria database"}, "values": {"has_imaginary_modes": null, "highest_frequency_cm-1": 846, "optical_frequencies_at_gamma_cm-1": [46, 47, 78, 116, 122, 124, 128, 139, 168, 181, 197, 197, 198, 218, 219, 230, 240, 246, 251, 256, 262, 290, 297, 321, 345, 349, 365, 383, 391, 395, 406, 408, 435, 459, 466, 498, 652, 667, 671, 678, 679, 694, 769, 794, 844], "frequencies_at_zone_boundary_cm-1": {"q = (1, 0, 0) ≡ (0, 1, 0)": [14, 47, 55, 82, 88, 104, 113, 123, 124, 136, 147, 170, 182, 188, 199, 205, 211, 212, 215, 227, 242, 254, 273, 276, 302, 307, 311, 328, 356, 366, 378, 403, 403, 414, 430, 439, 473, 485, 495, 661, 663, 676, 687, 694, 772, 777, 799, 837], "q = (1/2, 1/2, 1/2)": [20, 54, 89, 90, 95, 98, 106, 111, 119, 149, 158, 161, 181, 192, 204, 206, 213, 227, 231, 237, 239, 258, 270, 279, 295, 299, 326, 327, 353, 358, 388, 392, 395, 412, 414, 418, 468, 478, 629, 645, 662, 674, 687, 695, 756, 772, 812, 836], "q = (1/2, 1/2, 0)": [33, 54, 56, 81, 98, 104, 109, 111, 131, 137, 143, 160, 165, 183, 194, 198, 206, 209, 228, 239, 246, 262, 274, 280, 295, 299, 320, 330, 353, 379, 388, 392, 401, 404, 416, 454, 466, 494, 496, 656, 677, 678, 683, 684, 764, 780, 789, 845], "q = (0, 0, 1/2)": [42, 42, 71, 71, 93, 93, 98, 98, 136, 136, 174, 174, 187, 187, 205, 205, 219, 219, 238, 238, 249, 249, 269, 269, 292, 292, 351, 351, 356, 356, 376, 376, 405, 405, 423, 423, 461, 461, 644, 644, 664, 664, 688, 688, 774, 774, 829, 829], "q = (1, 0, 1/2) ≡ (0, 1, 1/2)": [53, 53, 78, 78, 92, 92, 120, 120, 144, 144, 168, 168, 173, 173, 206, 206, 216, 216, 221, 221, 260, 260, 279, 279, 291, 291, 327, 327, 365, 365, 383, 383, 403, 403, 421, 421, 469, 469, 630, 630, 674, 674, 686, 686, 774, 774, 818, 818]}, "dispersion_cm-1": {"(ζ, 0, 0)": {"ζ = 0": [0, 0, 0, 46, 52, 78, 122, 125, 126, 128, 153, 169, 181, 197, 197, 201, 219, 230, 231, 246, 251, 256, 262, 283, 297, 321, 323, 345, 365, 367, 383, 391, 395, 408, 435, 450, 459, 466, 498, 667, 671, 675, 678, 694, 769, 773, 794, 844], "ζ = 1/2*": [35, 47, 67, 72, 74, 107, 121, 126, 127, 132, 150, 160, 174, 183, 187, 209, 214, 214, 220, 236, 254, 258, 275, 281, 286, 298, 313, 332, 361, 373, 385, 387, 398, 403, 422, 446, 478, 487, 496, 658, 675, 680, 683, 685, 771, 777, 786, 843], "ζ = 1": [14, 47, 55, 82, 88, 104, 113, 123, 124, 136, 147, 170, 182, 188, 199, 205, 211, 212, 215, 227, 242, 254, 273, 276, 302, 307, 311, 328, 356, 366, 378, 403, 403, 414, 430, 439, 473, 485, 495, 661, 663, 676, 687, 694, 772, 777, 799, 837]}, "(0, ζ, 0)": {"ζ = 0": [0, 0, 0, 46, 47, 78, 116, 122, 126, 128, 139, 168, 184, 197, 197, 198, 218, 219, 234, 240, 246, 251, 261, 290, 297, 310, 321, 349, 365, 371, 389, 395, 406, 408, 429, 435, 466, 495, 498, 652, 667, 678, 679, 694, 769, 783, 794, 844], "ζ = 1/3": [-10, 31, 45, 65, 73, 79, 115, 116, 124, 131, 143, 168, 170, 192, 195, 203, 206, 223, 223, 237, 253, 260, 265, 289, 299, 300, 325, 351, 354, 365, 386, 399, 406, 416, 431, 435, 463, 495, 497, 654, 667, 676, 682, 693, 770, 780, 797, 842], "ζ = 1/2*": [-7, 37, 58, 63, 78, 107, 113, 115, 124, 132, 145, 163, 167, 182, 194, 206, 207, 216, 218, 241, 248, 266, 270, 283, 297, 302, 324, 344, 354, 364, 386, 393, 395, 423, 434, 441, 462, 494, 497, 655, 664, 677, 685, 692, 767, 781, 801, 841], "ζ = 1": [14, 47, 55, 82, 88, 104, 113, 123, 124, 136, 147, 170, 182, 188, 199, 205, 211, 212, 215, 227, 242, 254, 273, 276, 302, 307, 311, 328, 356, 366, 378, 403, 403, 414, 430, 439, 473, 485, 495, 661, 663, 676, 687, 694, 772, 777, 799, 837]}, "(0, 0, ζ)": {"ζ = 0": [0, 0, 0, 46, 50, 78, 120, 122, 125, 128, 140, 171, 181, 197, 197, 198, 219, 230, 240, 246, 251, 256, 261, 262, 291, 297, 321, 345, 365, 382, 383, 391, 395, 408, 414, 435, 459, 466, 613, 655, 667, 671, 678, 694, 769, 794, 795, 844], "ζ = 1/4*": [20, 39, 51, 62, 70, 84, 108, 114, 131, 139, 145, 181, 185, 188, 197, 209, 214, 226, 237, 242, 249, 254, 265, 266, 292, 295, 331, 345, 366, 370, 379, 385, 404, 406, 413, 433, 456, 466, 624, 657, 658, 671, 682, 692, 771, 781, 812, 841], "ζ = 1/2": [42, 42, 71, 71, 93, 93, 98, 98, 136, 136, 174, 174, 187, 187, 205, 205, 219, 219, 238, 238, 249, 249, 269, 269, 292, 292, 351, 351, 356, 356, 376, 376, 405, 405, 423, 423, 461, 461, 644, 644, 664, 664, 688, 688, 774, 774, 829, 829]}}, "density_of_states": {"bin_width_cm-1": 50, "percent_of_modes": [3, 8, 10, 10, 12, 11, 5, 9, 7, 4, 1, 1, 1, 10, 0, 5, 3], "percent_imaginary": 0.1}, "mean_frequency_cm-1": null, "zero_point_energy_meV_per_atom": null, "vibrational_entropy_J_per_K_mol_atoms": null, "isochoric_heat_capacity_J_per_K_mol_atoms": null}, "ground_state": {"method": "r²SCAN", "program": "our DFT code", "energy_above_hull_meV_per_atom": 13, "magnetic_order": "none"}, "notes_on_the_results": {"notes": ["The force constants are from frozen waves at 6 distinct wavevectors, on a superlattice that is at least 11 Å across. One more wave was calculated, where the interpolation was imaginary. One further wave was calculated apart, and the interpolation doesn't use it.", "It isn't settled whether any mode is imaginary. The lowest calculated mode is 10i cm⁻¹ at q = (0, 1/3, 0). That mode's stiffness is within the calculation's noise of zero. It has 44% of its kinetic energy on Ba, 21% on O, 20% on Zr and 16% on Ge, and moves the atoms mostly along c.", "The optical frequencies at Γ are without the shift of the longitudinal modes, which takes none above the highest.", "The sums over the modes don't count as values, since they need every mode to be real, which is in doubt. With every imaginary mode taken as a real one of the same size, the sums over the zone give a mean frequency of 342 cm⁻¹, a zero-point energy of 63.6 meV per atom, and at 298 K an entropy of 22.1 and a heat capacity of 19.4 J/(K·mol of atoms). The lowest gap in the spectrum runs from 699 to 756 cm⁻¹.", "The dispersion's lines are in the reciprocal axes of the conventional cell, and run from Γ up to the wave that doubles the primitive cell. A point with * is interpolated, which is least sure for the lowest branches, and can make a real mode imaginary. At ζ = 0 the longitudinal modes have their shift for that direction. A mode with * that lies below the lowest calculated one may be the interpolation's own error. Here the interpolation may well make the lowest modes too soft."]}, "run_times": {"this_property": ["Our DFT code, r²SCAN single point, 33 runs (16 atoms): from 14 s to 26 s (both of those: 4×4×4 k-mesh) on 4 vCPUs (AMD EPYC), summing to 12 min.", "Our DFT code, r²SCAN single point, 118 runs: from 8 s (32 atoms, 32 k-points) to 47 s (96 atoms, 12 k-points) on 16 vCPUs, summing to 35 min.", "Our DFT code, r²SCAN DFPT permittivity and Born charges with their ground state (16 atoms, 45 k-points, further k-points of its own for the field's response): 16 s on 16 vCPUs (AMD EPYC).", "phonopy, phonon spectrum and thermal properties from given force constants (16 atoms): 15 s on 4 vCPUs (Intel Xeon).", "phonopy, phonon density of states from given force constants (16 atoms): 5 s on 4 vCPUs (Intel Xeon).", "phonopy, phonon dispersion from given force constants (16 atoms): 1 s on 4 vCPUs (Intel Xeon).", "Together these used 10 vCPU-hours."]}}